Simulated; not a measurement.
{"formula": "MgZr3Tc2", "space_group": "P4/mmm", "property": "Bader charges", "method": {"name": "r²SCAN, with Bader's analysis of the density", "program": "our DFT code", "known_error": "In our tests on over 100 crystals, our DFT code's and VASP's mean charges of an element differed by 0.01 e in the median, and by about 0.3 e at most, in perchlorates, where our DFT code's match a calculation with all the electrons."}, "notes": ["Sites are numbered by element in the order of the structure's list, and are given only where an element's atoms differ by 0.05 e or more.", "A Bader charge is not an oxidation state: in a salt it's usually smaller, and in an alloy it also counts how the atoms share the space.", "Our own script averages the atoms' charges, and gives any maximum of the density on a bond between two like atoms of a non-metal or metalloid to those atoms.", "Electrons between the atoms, as in an electride, count as an atom's unless the density has a maximum there."], "caution": "Some of these results are doubtful; see the notes after them.", "structure": {"cell": {"a": 3.327, "c": 10.561}, "sites": [["Mg", "1a", 0, 0, 0], ["Zr", "1d", 0.5, 0.5, 0.5], ["Zr", "2h", 0.5, 0.5, 0.2003], ["Tc", "2g", 0, 0, 0.3392]], "relaxed_in": "r²SCAN", "starting_structure": "a calculated one from the Alexandria database"}, "values": {"mean_charges_e": {"Mg": null, "Zr": 1.03, "Tc": -1.81}, "charges_of_unlike_sites_e": {"Zr1": 1.4, "Zr2": 0.85}, "mean_basin_volumes_Å3": {"Mg": 13.1, "Zr": 17.4, "Tc": 24.9}, "electrons_outside_the_atoms_per_formula_unit": null}, "ground_state": {"method": "r²SCAN", "program": "our DFT code", "energy_above_hull_meV_per_atom": 0, "magnetic_order": "none"}, "notes_on_the_results": {"notes": ["The density has maxima away from the nuclei, whose 0.19 electrons per formula unit belong to no atom.", "Some are so faint that a small change of the density could remove them. Mg has +0.72 e with them and about +0.54 without, so its charge is not settled."]}, "run_times": {"this_property": ["Our DFT code, r²SCAN single point with Bader charges (6 atoms, 726 k-points): 31 s on 4 vCPUs (Intel Xeon)."]}}